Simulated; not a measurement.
{"formula": "Se2S", "space_group": "C2", "property": "second-order optical susceptibility", "method": {"name": "r²SCAN perturbation theory to third order, for the electrons at low frequency with the ions held, on the structure from r²SCAN+rVV10", "program": "The DFT code, with our own scripts for the figures over directions", "known_error": "In our tests on CdTe, ZnGeP₂, GaAs and ZnO, whose gaps in r²SCAN are under 1.5 eV, the largest entries were 1.2, 1.2, 1.35 and 3.2 times those measured with infrared light (ZnO's by Zu et al., arXiv:2304.14532), and a smaller entry was far rougher."}, "notes": ["The response has local fields but no excitons, and keeps r²SCAN's own gap, which is about 1.7 eV on its k-mesh, though a mesh can miss the band edges.", "d is half of χ⁽²⁾, in Voigt's notation with x, y and z along a, b and c. Symmetry, and Kleinman's at low frequency, gives the entries that aren't listed, and all change sign in the inverted crystal.", "A powder's d is Kurtz and Perry's root mean square over orientations, which ignores phase matching. The largest d is a size, without its sign.", "The remaining notes are on the crystal's structure and ground state.", "The gap in r²SCAN+rVV10 is typically 20 to 30% too narrow, by our tests."], "values": {"powder_d_pm_per_V": 80.7, "largest_d_with_pump_and_harmonic_polarised_alike_pm_per_V": 133, "light_polarised_for_that_d": "at θ = 85° from z and φ = 33° from x", "d_pm_per_V": {"d16": 121, "d22": -44.7, "d23": 27.7, "d14": 9.2}, "refractive_indices_for_light_polarised": {"along b": 2.489, "along a": 2.678, "along c": 3.341}, "miller_ratio_pm_per_V": 0.218}, "structure": {"cell": {"a": 7.288, "b": 4.448, "c": 4.824, "beta": 90.69}, "sites": [["Se", "4c", 0.1148, 0, 0.3256], ["S", "2a", 0, 0.6933, 0]], "relaxed_in": "r²SCAN+rVV10", "starting_structure": "a calculated one from the Alexandria database"}, "ground_state": {"method": "r²SCAN+rVV10", "program": "dft", "energy_above_hull_meV_per_atom": 35, "magnetic_order": "none"}, "notes_on_the_results": {"notes": ["Miller's ratio is the powder's d over the cube of the mean linear susceptibility. The run bounds its own numerical error at 0.06 pm/V in an entry of d."]}, "run_times": {"this_property": ["r²SCAN DFPT Raman tensors and χ⁽²⁾ with their ground state (3 atoms, 180 k-points, 900-point k-mesh for the density and further k-points of its own for the field's response): 88 s on 16 vCPUs (Intel Xeon)."]}}